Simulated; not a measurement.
{"formula": "Nb6RhPt5", "space_group": "Immm", "property": "Bader charges", "method": {"name": "r²SCAN, with Bader's analysis of the density", "program": "our DFT code", "known_error": "In our tests on over 100 crystals, our DFT code's and VASP's mean charges of an element differed by 0.01 e in the median, and by about 0.3 e at most, in perchlorates, where our DFT code's match a calculation with all the electrons."}, "notes": ["Sites are numbered by element in the order of the structure's list, and are given only where an element's atoms differ by 0.05 e or more.", "A Bader charge is not an oxidation state: in a salt it's usually smaller, and in an alloy it also counts how the atoms share the space.", "Our own script averages the atoms' charges, and gives any maximum of the density on a bond between two like atoms of a non-metal or metalloid to those atoms.", "Electrons between the atoms, as in an electride, count as an atom's unless the density has a maximum there.", "The values leave out spin–orbit coupling."], "values": {"mean_charges_e": {"Nb": 1.11, "Rh": -0.79, "Pt": -1.18}, "charges_of_unlike_sites_e": {"Pt1": -1.12, "Pt2": -1.24, "Pt3": -1.14}, "mean_basin_volumes_Å3": {"Nb": 13.3, "Rh": 16.9, "Pt": 19.2}}, "structure": {"cell": {"a": 3.969, "b": 8.15, "c": 11.906}, "sites": [["Nb", "4g", 0, 0.2462, 0], ["Nb", "8l", 0, 0.2519, 0.3342], ["Rh", "2b", 0, 0.5, 0.5], ["Pt", "2c", 0.5, 0.5, 0], ["Pt", "4i", 0, 0, 0.1673], ["Pt", "4j", 0.5, 0, 0.3341]], "relaxed_in": "r²SCAN", "starting_structure": "a calculated one from the Alexandria database"}, "ground_state": {"method": "r²SCAN", "program": "our DFT code", "energy_above_hull_meV_per_atom": 0, "magnetic_order": "none"}, "run_times": {"this_property": ["Our DFT code, r²SCAN single point with Bader charges (12 atoms, 432 k-points): 41 s on 4 vCPUs (AMD EPYC)."]}}